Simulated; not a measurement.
{"formula": "K2TiSi6O15", "space_group": "Cc", "property": "electric field gradients and quadrupole couplings", "method": {"name": "r²SCAN", "program": "dft", "known_error": "In our tests on 74 crystals, 83 quadrupole couplings of various elements lay typically 10% from the measured ones, and within 25% four times in five, though small ones can be far off."}, "notes": ["The gradients are for atoms at rest. Vzz is the tensor's principal value of largest size. A coupling is the size of eQVzz/h, for the isotope's tabulated quadrupole moment Q (Stone, IAEA, INDC(NDS)-0833, 2021). A site's number counts its element's sites in the structure's order.", "The remaining notes are on the crystal's structure and ground state.", "In a wide-gap oxide of Ti, V, Nb, Ta, Mo or W, the gap in r²SCAN is typically 0 to 15% below the measured edge of absorption, by our tests."], "structure": {"cell": {"a": 12.581, "b": 7.247, "c": 15.161, "beta": 106.51}, "sites": [["K", "4a", 0, 0.0631, 0], ["K", "4a", 0.0366, 0.3203, 0.3127], ["Ti", "4a", 0.2907, 0.252, 0.8847], ["Si", "4a", 0.0562, 0.2223, 0.7302], ["Si", "4a", 0.2246, 0.0424, 0.2177], ["Si", "4a", 0.2242, 0.4835, 0.5458], ["Si", "4a", 0.2672, 0.0692, 0.5283], ["Si", "4a", 0.3301, 0.4099, 0.25], ["Si", "4a", 0.4927, 0.0493, 0.0413], ["O", "4a", 0.0355, 0.3304, 0.6338], ["O", "4a", 0.0955, 0.0126, 0.7123], ["O", "4a", 0.0994, 0.431, 0.0312], ["O", "4a", 0.1455, 0.3281, 0.8103], ["O", "4a", 0.2052, 0.2683, 0.5117], ["O", "4a", 0.2245, 0.0511, 0.9372], ["O", "4a", 0.2352, 0.0348, 0.1128], ["O", "4a", 0.2336, 0.2582, 0.2506], ["O", "4a", 0.2905, 0.4089, 0.9875], ["O", "4a", 0.2924, 0.4772, 0.6539], ["O", "4a", 0.3088, 0.0934, 0.785], ["O", "4a", 0.3607, 0.4545, 0.8359], ["O", "4a", 0.402, 0.1033, 0.5552], ["O", "4a", 0.4423, 0.1763, 0.9538], ["O", "4a", 0.4397, 0.2873, 0.2542]], "relaxed_in": "r²SCAN", "starting_structure": "a measured one from the Crystallography Open Database"}, "values": {"sites": {"K1": {"Vzz_1e21_V_per_m2": -2.56, "asymmetry": 0.03, "isotope": "39K", "quadrupole_coupling_size_MHz": 3.73, "highest_NQR_line_MHz": 1.87}, "K2": {"Vzz_1e21_V_per_m2": -2.62, "asymmetry": 0.4, "isotope": "39K", "quadrupole_coupling_size_MHz": 3.82, "highest_NQR_line_MHz": 1.96}, "Ti": {"Vzz_1e21_V_per_m2": -0.84, "asymmetry": 0.51, "Vzz_axis": "at 28° to its shortest bond (to O)", "isotope": "49Ti", "quadrupole_coupling_size_MHz": 5.04, "highest_NQR_line_MHz": 1.05}, "Si1": {"Vzz_1e21_V_per_m2": -2.19, "asymmetry": 0.37}, "Si2": {"Vzz_1e21_V_per_m2": -2.71, "asymmetry": 0.36}, "Si3": {"Vzz_1e21_V_per_m2": -2.65, "asymmetry": 0.34}, "Si4": {"Vzz_1e21_V_per_m2": -2.38, "asymmetry": 0.09}, "Si5": {"Vzz_1e21_V_per_m2": -2.92, "asymmetry": 0.27}, "Si6": {"Vzz_1e21_V_per_m2": -2.47, "asymmetry": 0.27}, "O1": {"Vzz_1e21_V_per_m2": 9.31, "asymmetry": 0.08, "isotope": "17O", "quadrupole_coupling_size_MHz": 5.76, "highest_NQR_line_MHz": 1.73}, "O2": {"Vzz_1e21_V_per_m2": 7.14, "asymmetry": 0.61, "isotope": "17O", "quadrupole_coupling_size_MHz": 4.42, "highest_NQR_line_MHz": 1.25}, "O3": {"Vzz_1e21_V_per_m2": 7.72, "asymmetry": 0.5, "isotope": "17O", "quadrupole_coupling_size_MHz": 4.78, "highest_NQR_line_MHz": 1.37}, "O4": {"Vzz_1e21_V_per_m2": 5.02, "asymmetry": 0.53, "isotope": "17O", "quadrupole_coupling_size_MHz": 3.11, "highest_NQR_line_MHz": 0.889}, "O5": {"Vzz_1e21_V_per_m2": 8.49, "asymmetry": 0.34, "isotope": "17O", "quadrupole_coupling_size_MHz": 5.26, "highest_NQR_line_MHz": 1.54}, "O6": {"Vzz_1e21_V_per_m2": 5.12, "asymmetry": 0.53, "isotope": "17O", "quadrupole_coupling_size_MHz": 3.17, "highest_NQR_line_MHz": 0.905}, "O7": {"Vzz_1e21_V_per_m2": 9.27, "asymmetry": 0.05, "isotope": "17O", "quadrupole_coupling_size_MHz": 5.74, "highest_NQR_line_MHz": 1.72}, "O8": {"Vzz_1e21_V_per_m2": 8.02, "asymmetry": 0.46, "isotope": "17O", "quadrupole_coupling_size_MHz": 4.97, "highest_NQR_line_MHz": 1.43}, "O9": {"Vzz_1e21_V_per_m2": 5.65, "asymmetry": 0.2, "isotope": "17O", "quadrupole_coupling_size_MHz": 3.5, "highest_NQR_line_MHz": 1.04}, "O10": {"Vzz_1e21_V_per_m2": 8.83, "asymmetry": 0.19, "isotope": "17O", "quadrupole_coupling_size_MHz": 5.47, "highest_NQR_line_MHz": 1.63}, "O11": {"Vzz_1e21_V_per_m2": 5.28, "asymmetry": 0.39, "isotope": "17O", "quadrupole_coupling_size_MHz": 3.27, "highest_NQR_line_MHz": 0.953}, "O12": {"Vzz_1e21_V_per_m2": 5.41, "asymmetry": 0.23, "isotope": "17O", "quadrupole_coupling_size_MHz": 3.35, "highest_NQR_line_MHz": 0.994}, "O13": {"Vzz_1e21_V_per_m2": 7.37, "asymmetry": 0.56, "isotope": "17O", "quadrupole_coupling_size_MHz": 4.56, "highest_NQR_line_MHz": 1.3}, "O14": {"Vzz_1e21_V_per_m2": 5.26, "asymmetry": 0.45, "isotope": "17O", "quadrupole_coupling_size_MHz": 3.25, "highest_NQR_line_MHz": 0.942}, "O15": {"Vzz_1e21_V_per_m2": 8.54, "asymmetry": 0.26, "isotope": "17O", "quadrupole_coupling_size_MHz": 5.28, "highest_NQR_line_MHz": 1.56}}}, "ground_state": {"method": "r²SCAN", "program": "dft", "energy_above_hull_meV_per_atom": 0, "magnetic_order": "none"}, "run_times": {"this_property": ["r²SCAN single point with electric field gradients (48 atoms, 64 k-points): 28 s on 16 vCPUs (AMD EPYC)."]}}